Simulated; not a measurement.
{"formula": "FeRuP", "space_group": "P4/nmm", "property": "magnetocrystalline anisotropy and orbital moments", "method": {"name": "r²SCAN with spin–orbit coupling, in the projected form, by second variation, summed by tetrahedra", "program": "dft", "known_error": "On 20 ferromagnetic metals in our tests, given their measured structures and orders, it had the measured easy direction for 16 and the anisotropy constant within a factor of two for 10, but another order can reverse its sign. r²SCAN has no unique form for spins that can tilt. On 60 random magnets with small cells, in the DFT code but with smearing, older PAW data and coarser k-meshes, the spin–orbit part in its multicollinear form, which we trust less, differed from the projected form's by a median of 21%, and had the other sign for 6. In the projected form, second variation came within 10% of self-consistent runs for 56 of the 58 of those that had both."}, "notes": ["The anisotropy is for 0 K, and includes the dipolar energy. We haven't tested the orbital moments against measurements.", "The remaining notes are on the crystal's structure and ground state.", "r²SCAN puts the magnetic metals Cr, Fe and Co too low in energy beside many of their compounds, so one that has been made can seem unstable, most of all where that element is among its competing phases.", "In square sheets of Fe in tetrahedra, r²SCAN gives moments that are too large, and often a gap. Real crystals with such sheets are mostly metals, with smaller moments or, as in FeSe and LiFeAs, no magnetic order.", "r²SCAN can give a metal moments that are too large, or that the real one lacks, and can choose the wrong order."], "structure": {"origin_choice": 2, "cell": {"a": 3.481, "c": 6.068}, "sites": [["Fe", "2a", 0.75, 0.25, 0], ["Ru", "2c", 0.25, 0.25, 0.3562], ["P", "2c", 0.25, 0.25, 0.7289]], "relaxed_in": "r²SCAN", "starting_structure": "a calculated one from the Alexandria database"}, "values": {"anisotropy_constant_MJ_per_m3": -1.06, "anisotropy_energy_meV_per_magnetic_atom": -0.24, "easy_plane_at_right_angles_to": "c", "direction_is_clear_of_the_k_point_error": true, "orbital_moments_μB": {"spins along c": {"Fe": 0.04, "Ru": 0.013, "P": -0.002}, "spins along a": {"Fe": 0.037, "Ru": 0.019, "P": 0.001}}}, "ground_state": {"method": "r²SCAN", "program": "dft", "energy_above_hull_meV_per_atom": 14, "magnetic_order": "antiferromagnetic"}, "notes_on_the_results": {"notes": ["In the calculated order, spins are parallel out to 5.50 Å, and opposed in all of the Fe–Fe pairs at 6.07 Å and in all at 6.55 Å. The real crystal's pattern can be another.", "Spin–orbit coupling is added to the collinear state by second variation. In r²SCAN the spin moments within atomic spheres are Fe ±2.65, Ru ±0.36 μB. The magnetic atoms are taken to be those of Fe.", "The spins lie in the plane at right angles to c. Along c they cost 0.244 meV per magnetic atom more, so K = −1.06 MJ/m³, to within about 0.05 from the k-points and how they are summed.", "In meV per magnetic atom, the energy along a less that along c is made of −0.078 from spin–orbit coupling in second variation with smearing, −0.002 from removing the smearing and −0.164 from the dipolar fields between the atoms (without a sample's shape). Half the change in each element's spin–orbit energy is Fe +0.066, Ru −0.123, P −0.023. That splits what two elements cause together equally between them, and would add up to the first part if second order were exact.", "Orbital moments are means over a site's atoms, projected on orthogonalised (Löwdin) atomic orbitals, in second variation, and positive where parallel to the atom's spin.", "The dipolar part is summed over the spin density of the run without spin–orbit coupling. It leaves out each atom's field on itself, taking an atom to be all the points that lie nearest to it.", "In its projected form, r²SCAN sees the spin density only along the direction that is being tested, so a tilt of the spins away from that direction has no exchange field.", "The finest k-mesh has 2,904 points. The directions' energies are summed on it by tetrahedra, which have no smearing but converge more slowly with the k-mesh. The density, the spin and orbital moments and the elements' shares have a Gaussian smearing of 0.1 eV. The PAW data and the cutoff, of 561 eV, are the defaults of the DFT code."]}, "run_times": {"this_property": ["r²SCAN single point (12 atoms, 363 k-points, spin-polarised): 12 s on 4 vCPUs (Intel Xeon).", "NumPy and SciPy, dipolar sum over the spin density: 12 s on 4 vCPUs (Intel Xeon).", "r²SCAN single point with force-theorem magnetic anisotropy, continued from the converged state (12 atoms, 363 k-points, 2,904-point k-mesh for the non-self-consistent bands, spin-polarised): 4.3 min on 4 vCPUs (Intel Xeon).", "Together these used 19 vCPU-minutes."]}}